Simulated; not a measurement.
{"title": "Electromigration barriers: the Al adatom on NiAl(111)", "crystal": {"formula": "NiAl", "structure": "CsCl type", "space group": "Pm-3m (221)", "r²SCAN conventional cell's edges in Å, and its angles": [2.864, 2.864, 2.864, 90.0, 90.0, 90.0]}, "face": "An ideal cut, bare and relaxed, with no search for a reconstruction or segregation. It has Al outermost. Of this plane's 2 ideal cuts it's the lowest in r²SCAN, at the exact composition. Those cuts are all between whole layers. A face with only part of its top layer wasn't among them, and can be lower.", "method": "Plane-wave PAW DFT, in a periodic slab of 99 atoms, 8.2 Å thick, with its lowest layers held, about 15 Å of vacuum and a dipole correction, at the perfect crystal's lattice at 0 K, with no spin–orbit coupling or zero-point energy. The learned potential PET-MAD proposed the starting structures, and gives none of the values. Structures and vibrations are r²SCAN's, without spin, with 0.25 eV of Gaussian smearing and k-points about 0.26 Å⁻¹ apart. Energies are single points on an interpolated mesh that is twice as fine, extrapolated from 0.15 eV of smearing to none, each with a search for lower electronic and magnetic states at 0.30 Å⁻¹. PBEsol and RPBE take those structures, scaled to their own volumes of the crystal. The smooth cutoff's middle is 480 eV in r²SCAN and 360 eV in the others.", "lab_check": "This method missed its lab check. The main method differed from 11 measured barriers of a metal's own adatom, on faces of Al, Cu, Ir, Rh and W, by 22% on average (9 too high), and gave no value for 1 more. Our limit for passing is 20%. Vacancies, formation energies and compounds' faces are unchecked.", "our_tests": "In r²SCAN, on pure metals, larger slabs moved 47 defects' easiest barriers on average by 5% of their mean size (0.29 eV at most, and 8 by over 10%), their formation energies by 10% (0.22 eV, and 22), and 39 activation energies by 4% (0.28 eV, and 7). Denser k-points moved barriers and activation energies by under 1% on average, and δD's prefactor by up to twofold. Compounds' faces weren't tested so. A search can miss a lower form or route. ", "about": "As this defect travels it carries 1 Al atom with it. A migration barrier is the highest saddle of the lowest route found on which the defect advances without end, over the lowest form that has the same atoms, which needn't lie on that route. How much it carries depends on its number too, so the activation energy adds its formation energy, with atoms taken from or given to the bulk. That is an effective energy at 300 °C, with the chemical potentials that the bulk's single defects set at the exact composition. δD is its number per area in equilibrium, with its vibrations' entropy, times its diffusion coefficient and an atom's volume, on a terrace with no steps or thermal expansion. Neither δD nor the activation energy is given where it forms for under 0.15 eV in this slab, since a face with so cheap a defect wouldn't stay as it was cut. Rates are from classical harmonic transition-state theory, with the forms in equilibrium with each other, and are poor for barriers under about 0.15 eV. All methods use r²SCAN's vibrations of all the free atoms, in which any mode under 0.9 THz counts as that, but for a saddle's unstable one. Diffusion is that of a walk on the listed hops. A hop with no prefactor of its own takes that of r²SCAN's limiting one, and a form with no vibrations of its own takes the entropy of r²SCAN's lowest. The walk's count of parallel paths can be threefold off. The temperatures stand for a working chip, an accelerated test and the hottest step in making its wiring, at zero pressure. The current's force isn't calculated here. Lengths are in Å, volumes in Å³, charges in e and moments in μB. Bader charges are rough, and are left out where the program found their basins unstable.", "search": {"about": "The potential tried the extra atom's hops, alone and in exchange with a neighbour. The defect could have at most two further misplaced atoms or empty sites, within about 5 Å, and no deeper than 1.6 Å. It sought no saddle over 7 eV. r²SCAN screened the likely hops by single points, and refined the lowest routes by climbing-image elastic bands.", "on the potential": {"forms": 2, "elastic bands": 7}, "in r²SCAN": {"single points": 4, "relaxations": 1, "elastic bands": 2}}, "effective formation energy of its lowest form, eV": {"PBEsol": 0.5}, "supercell": [[12.1499, 0.0, 0.0], [6.075, 10.5221, 0.0], [0.0, 0.0, 23.0]], "top layers of the clean face, in r²SCAN": {"Al": {"mean Bader charge": 1.56}, "Ni": {"mean Bader charge": -2.4}}, "forms, with energies over each method's lowest": [{"form": 1, "energy, eV": {"r²SCAN": 0.0, "PBEsol": 0.0, "RPBE": 0.0}, "in r²SCAN": {"parts": [{"part": "Al adatom", "height over the top": 0.82, "straight beneath": "Al, 2.6 down", "neighbours": {"Al": "1 at 2.59, 3 at 2.62", "Ni": "3 at 2.70"}}], "structure": {"elements, in order": "Al27Ni18Al28Ni27", "positions": [[0.0, 0.0, 6.5], [4.05, 2.3383, 8.1534], [2.025, 1.1691, 9.8068], [2.025, 3.5074, 6.5], [6.075, 5.8456, 8.1534], [4.05, 4.6765, 9.8068], [4.05, 7.0148, 6.5], [8.0999, 9.353, 8.1534], [6.075, 8.1839, 9.8068], [4.05, 0.0, 6.5], [8.0999, 2.3383, 8.1534], [6.075, 1.1691, 9.8068], [6.075, 3.5074, 6.5], [10.1249, 5.8456, 8.1534], [8.0999, 4.6765, 9.8068], [8.0999, 7.0148, 6.5], [12.1499, 9.353, 8.1534], [10.1249, 8.1839, 9.8068], [8.0999, 0.0, 6.5], [12.1499, 2.3383, 8.1534], [10.1249, 1.1691, 9.8068], [10.1249, 3.5074, 6.5], [14.1749, 5.8456, 8.1534], [12.1499, 4.6765, 9.8068], [12.1499, 7.0148, 6.5], [16.1999, 9.353, 8.1534], [14.1749, 8.1839, 9.8068], [2.025, 1.1691, 7.3267], [0.0, 0.0, 8.9801], [4.05, 4.6765, 7.3267], [2.025, 3.5074, 8.9801], [6.075, 8.1839, 7.3267], [4.05, 7.0148, 8.9801], [6.075, 1.1691, 7.3267], [4.05, 0.0, 8.9801], [8.0999, 4.6765, 7.3267], [6.075, 3.5074, 8.9801], [10.1249, 8.1839, 7.3267], [8.0999, 7.0148, 8.9801], [10.1249, 1.1691, 7.3267], [8.0999, 0.0, 8.9801], [12.1499, 4.6765, 7.3267], [10.1249, 3.5074, 8.9801], [14.1749, 8.1839, 7.3267], [12.1499, 7.0148, 8.9801], [-0.0014, -0.0008, 11.4556], [4.05, 2.3383, 12.9428], [1.8726, 1.081, 14.7977], [2.0234, 3.5082, 11.4888], [6.0841, 5.825, 13.2014], [4.05, 4.8524, 14.7977], [4.05, 7.0163, 11.4556], [8.1224, 9.3554, 13.2014], [6.0736, 8.1848, 14.7175], [4.05, -0.0019, 11.489], [8.0867, 2.3563, 13.2016], [6.2275, 1.081, 14.7974], [6.0766, 3.5083, 11.4889], [10.125, 5.8455, 13.1794], [8.1079, 4.6811, 14.7024], [8.1013, 7.0139, 11.4619], [12.1275, 9.3554, 13.2015], [10.1249, 8.1747, 14.7023], [8.1013, -0.0008, 11.4555], [12.1632, 2.3562, 13.2016], [10.125, 1.1671, 14.7175], [10.125, 3.509, 11.462], [14.1658, 5.8251, 13.2015], [12.1418, 4.6811, 14.7025], [12.1485, 7.0138, 11.4619], [16.1999, 9.3529, 13.1685], [14.1765, 8.1848, 14.7174], [4.0501, 2.338, 15.5367], [4.05, 2.3382, 10.5728], [2.0001, 1.1547, 12.3409], [-0.0245, -0.0143, 13.8667], [6.0805, 5.8407, 10.6647], [4.0499, 4.7052, 12.3409], [2.1275, 3.4482, 13.9928], [8.1069, 9.3506, 10.6647], [6.0767, 8.1828, 12.301], [4.0501, 7.043, 13.8669], [8.0985, 2.3454, 10.6648], [6.1, 1.1547, 12.3408], [4.05, 0.1186, 13.9933], [10.1249, 5.8456, 10.6038], [8.1159, 4.6856, 12.2784], [5.9724, 3.4482, 13.9932], [12.143, 9.3505, 10.6647], [10.125, 8.1652, 12.2783], [8.0992, 7.0152, 13.8749], [12.1514, 2.3454, 10.6648], [10.1249, 1.1711, 12.3011], [8.1245, -0.0143, 13.8667], [14.1694, 5.8407, 10.6648], [12.1342, 4.6855, 12.2786], [10.1249, 3.5062, 13.875], [16.1999, 9.353, 10.6349], [14.1732, 8.1828, 12.301], [12.1508, 7.0152, 13.8749]]}}}], "hops, with energies likewise": [{"hop": 1, "from form": 1, "to form": 1, "moves": ["Al goes 4.05 Å"], "saddle, eV": {"r²SCAN": 0.77, "PBEsol": 0.68, "RPBE": 0.62}, "r²SCAN Vineyard prefactor from form 1, THz": 4.7}], "directions": {"in any direction": {"the hops in one period of r²SCAN's route, each in some orientation and sense": [1], "limiting hop": {"r²SCAN": 1, "PBEsol": 1, "RPBE": 1}, "migration barrier, eV": {"r²SCAN": 0.77, "PBEsol": 0.68, "RPBE": 0.62, "spread": "0.14 eV, or 21% of their mean size"}, "activation energy, with its formation, eV": {"r²SCAN": 1.21, "PBEsol": 1.17, "RPBE": 1.06, "spread": "0.15 eV, or 13% of their mean size"}, "rates": {"r²SCAN unstable mode, i THz": 1.6, "r²SCAN Vineyard prefactor from form 1, in the fixed cell, THz": 4.7, "log10 of the passages over one such saddle each way, per second, over the number of defects in the lowest form": {"100 °C": {"r²SCAN": 2.3, "PBEsol": 3.5, "RPBE": 4.3, "spread": 2.0}, "300 °C": {"r²SCAN": 5.9, "PBEsol": 6.7, "RPBE": 7.2, "spread": 1.3}, "400 °C": {"r²SCAN": 6.9, "PBEsol": 7.6, "RPBE": 8.0, "spread": 1.1}}}, "log10 of the defect's own diffusion coefficient at 300 °C, in cm²/s": {"r²SCAN": -8.7, "PBEsol": -7.9, "RPBE": -7.4}, "log10 of δD, in cm³/s": {"100 °C": {"r²SCAN": -25.5, "PBEsol": -24.9, "RPBE": -23.4, "spread": 2.1}, "300 °C": {"r²SCAN": -19.7, "PBEsol": -19.4, "RPBE": -18.4, "spread": 1.3}, "400 °C": {"r²SCAN": -18.2, "PBEsol": -17.9, "RPBE": -17.0, "spread": 1.2}}, "limiting saddle, in r²SCAN": {"moving atoms": [{"element": "Al", "off the straight line": 1.17, "neighbours": {"Ni": "1 at 2.31", "Al": "2 at 2.65, 1 at 2.93"}, "Bader charge": 0.41}], "structure": {"elements, in order": "Al27Ni18Al28Ni27", "positions": [[0.0, 0.0, 6.5], [4.05, 2.3383, 8.1534], [2.025, 1.1691, 9.8068], [2.025, 3.5074, 6.5], [6.075, 5.8456, 8.1534], [4.05, 4.6765, 9.8068], [4.05, 7.0148, 6.5], [8.0999, 9.353, 8.1534], [6.075, 8.1839, 9.8068], [4.05, 0.0, 6.5], [8.0999, 2.3383, 8.1534], [6.075, 1.1691, 9.8068], [6.075, 3.5074, 6.5], [10.1249, 5.8456, 8.1534], [8.0999, 4.6765, 9.8068], [8.0999, 7.0148, 6.5], [12.1499, 9.353, 8.1534], [10.1249, 8.1839, 9.8068], [8.0999, 0.0, 6.5], [12.1499, 2.3383, 8.1534], [10.1249, 1.1691, 9.8068], [10.1249, 3.5074, 6.5], [14.1749, 5.8456, 8.1534], [12.1499, 4.6765, 9.8068], [12.1499, 7.0148, 6.5], [16.1999, 9.353, 8.1534], [14.1749, 8.1839, 9.8068], [2.025, 1.1691, 7.3267], [0.0, 0.0, 8.9801], [4.05, 4.6765, 7.3267], [2.025, 3.5074, 8.9801], [6.075, 8.1839, 7.3267], [4.05, 7.0148, 8.9801], [6.075, 1.1691, 7.3267], [4.05, 0.0, 8.9801], [8.0999, 4.6765, 7.3267], [6.075, 3.5074, 8.9801], [10.1249, 8.1839, 7.3267], [8.0999, 7.0148, 8.9801], [10.1249, 1.1691, 7.3267], [8.0999, 0.0, 8.9801], [12.1499, 4.6765, 7.3267], [10.1249, 3.5074, 8.9801], [14.1749, 8.1839, 7.3267], [12.1499, 7.0148, 8.9801], [0.0051, 0.003, 11.4593], [4.0686, 2.3492, 13.244], [2.0211, 1.1671, 14.7146], [2.0296, 3.5164, 11.4657], [6.0693, 5.8571, 13.204], [3.9528, 4.7616, 14.8463], [4.0452, 7.0099, 11.4588], [8.102, 9.3511, 13.1945], [6.0717, 8.1833, 14.7167], [4.06, -0.0004, 11.4659], [8.1071, 2.3277, 13.2038], [6.1002, 1.0431, 14.8454], [6.0727, 3.506, 11.4118], [10.1177, 5.8416, 13.1972], [8.1266, 4.6918, 14.7883], [8.0998, 7.0113, 11.4647], [12.1474, 9.3472, 13.1841], [10.1261, 8.183, 14.7118], [8.0933, -0.0016, 11.4589], [12.1491, 2.341, 13.194], [10.1229, 1.1668, 14.717], [10.1219, 3.5091, 11.4645], [14.1688, 5.8464, 13.1844], [12.1495, 4.678, 14.7117], [12.1466, 7.0129, 11.4629], [16.1993, 9.353, 13.1866], [14.1691, 8.1808, 14.7105], [5.8461, 3.3771, 16.0742], [4.0448, 2.3354, 10.6858], [2.0313, 1.1728, 12.2919], [0.0006, 0.0004, 13.8718], [6.0715, 5.8495, 10.6681], [4.0528, 4.677, 12.3528], [2.0218, 3.5037, 13.8682], [8.1059, 9.3524, 10.6538], [6.0735, 8.192, 12.2886], [4.0444, 7.0258, 13.8619], [8.1017, 2.3335, 10.6676], [6.0767, 1.1714, 12.3518], [4.0454, -0.0005, 13.8686], [10.1261, 5.8464, 10.6516], [8.0983, 4.6756, 12.3157], [6.1154, 3.5307, 13.7802], [12.1502, 9.3419, 10.645], [10.1231, 8.1771, 12.2852], [8.0954, 7.0146, 13.8743], [12.1523, 2.3438, 10.6535], [10.131, 1.1641, 12.2888], [8.1063, -0.0098, 13.8622], [14.1654, 5.8515, 10.6448], [12.143, 4.6784, 12.2851], [10.1225, 3.5036, 13.8741], [16.2007, 9.3535, 10.6471], [14.1724, 8.1826, 12.2853], [12.145, 7.0119, 13.8733]]}}}}, "for reference, copper's adatom on (111), calculated alike": {"migration barrier, eV": {"r²SCAN": 0.05, "PBEsol": 0.05, "RPBE": 0.05}, "activation energy, with its formation, eV": {"r²SCAN": 0.94, "PBEsol": 0.99, "RPBE": 0.75}}, "doubts": ["Some of these results are doubtful; see the notes after them."], "notes_on_the_results": {"doubts": ["In r²SCAN the Ni adatom on (111) forms for under 0.15 eV, so in equilibrium this face wouldn't stay as it was cut."]}, "run_times": ["r²SCAN relaxation of the crystal, and its stresses in each functional, in the DFT code (2 atoms): 17 s on 16 vCPUs (AMD EPYC).", "r²SCAN relaxation of the clean face in the DFT code (11 atoms): 6 s on 16 vCPUs (AMD EPYC).", "r²SCAN relaxation (99 atoms): 18 s on 16 vCPUs (AMD EPYC).", "r²SCAN single point, with a search for lower electronic states, in the DFT code (99 atoms): 299 s on 16 vCPUs (AMD EPYC).", "PBEsol single point, with a search for lower electronic states, in the DFT code, 3 runs (99 to 100 atoms): 16 to 22 s each on one H200.", "RPBE single point, with a search for lower electronic states, in the DFT code, 3 runs (99 to 100 atoms): 14 to 20 s each on one H200.", "r²SCAN vibrations in the DFT code, 3 runs (99 to 100 atoms): 19 to 173 s each on one H200.", "search for forms and paths on a learned potential (100 atoms): 161 s on 16 vCPUs (AMD EPYC).", "r²SCAN single points on proposed structures in the DFT code (100 atoms): 10 s on one H200.", "r²SCAN relaxation (100 atoms): 8 s on one H200.", "r²SCAN climbing-image elastic band in the DFT code, 2 runs (100 atoms): 20 to 29 s each on one H200.", "r²SCAN single point, with a search for lower electronic states, in the DFT code, 2 runs (100 atoms): 22 to 30 s each on one H200."]}